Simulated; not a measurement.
{"formula": "BiF3", "space_group": "P6_3/mmc", "property": "band gap under pressure", "method": {"name": "r²SCAN, from cells of slightly less and more volume with the shape and atoms relaxed, at 0 K", "program": "dft", "known_error": "In our tests of r²SCAN on nine mostly stiff crystals without moments, the gap's dE/d ln V was on average 1.0 eV from the measured one and its dE/dP 7 meV per GPa, though a soft crystal's error per GPa can be many times that."}, "notes": ["The slopes leave out spin–orbit coupling, which can change them.", "The remaining notes are on the crystal's structure and ground state.", "Without spin–orbit coupling, the gap in r²SCAN of a compound of Pb, Bi or Po can be far wider than the real one, as it is in PbTe and Bi₂Te₃.", "With spin–orbit coupling a gap in r²SCAN is usually too narrow, so it needn't be nearer the real one than the gap without."], "caution": "Some of these results are doubtful; see the notes after them.", "structure": {"cell": {"a": 4.079, "c": 7.155}, "sites": [["Bi", "2c", "1/3", "2/3", 0.25], ["F", "2b", 0, 0, 0.25], ["F", "4f", "1/3", "2/3", 0.5781]], "relaxed_in": "r²SCAN", "starting_structure": "a calculated one from the Open Quantum Materials Database"}, "values": {"gap_slope_with_pressure_meV_per_GPa": 34.9, "gap_slope_with_log_volume_eV": -4.58, "least_direct_gap_slope_with_log_volume_eV": -4.52, "hydrostatic_bulk_modulus_GPa": 131}, "ground_state": {"method": "r²SCAN", "program": "dft", "energy_above_hull_meV_per_atom": 40, "band_gap_eV": 5.87, "band_gap_with_spin_orbit_eV": 4.78, "magnetic_order": "none"}, "notes_on_the_results": {"notes": ["With 2% less and more volume (steps of 0.02 in ln V), and the shape and atoms relaxed, the pressure changes by +2.75 and −2.50 GPa, which is a bulk modulus of 131 GPa. Each 1% of volume changes a by 0.35% and c by 0.30%.", "The r²SCAN gap changes by +91 meV when squeezed and by −92 meV when stretched, so dE/d ln V is −4.58 eV and dE/dP is 34.9 meV per GPa.", "The least direct gap changes by +90 meV when squeezed and by −91 meV when stretched, so its dE/d ln V is −4.52 eV and its dE/dP is 34.5 meV per GPa.", "A small strain leads to a lower energy, so the structure may be unstable, and these results are for it with its symmetry kept.", "The remaining notes are on the crystal's structure and ground state.", "The crystal lies 40 meV per atom above another structure of this formula, in space group Pnma."]}, "run_times": {"this_property": ["r²SCAN relaxation in a fixed cell, 5 runs (8 atoms, 486 k-points): from 11 s (1 step) to 17 s (3 steps) on 4 vCPUs (Intel Xeon), summing to 75 s.", "r²SCAN single point with band energies, 3 runs (8 atoms, 144 k-points, bands at 44 k-points): 9 s each on 4 vCPUs (Intel Xeon), summing to 27 s.", "Together these used 6.8 vCPU-minutes."]}}